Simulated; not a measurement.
{"material": "amorphous Ta₂O₅ on Ge₇Sn", "family": "amorphous insulators on silicon, germanium and other cubic channels", "design": {"channel": "Ge7Sn", "host": "Ta", "guest": null, "share": 0.5, "nitrogen": 0}, "what": "one periodic stack of amorphous Ta₂O₅ and Ge₇Sn(001), with two interfaces", "formula": "Sn12Ta36Ge76O106", "method": "A stack is periodic, with two abrupt interfaces on Ge₇Sn(001), and has no native oxide, interlayer, hydrogen or fixed charge. The insulator has just enough extra anions to take the electrons of the faces' cut bonds. The channel is an unstrained, ordered cell of eight atoms, and not a random alloy. The insulator was melted and quenched between the faces by the learned potential PET-MAD, with every mass set to 25 u, under restraints that keep the channel whole, its back bonds free of anions, the anions apart and the film unpolarised. Then r²SCAN relaxed it for up to about eight steps at one k-point, with the channel's inner planes held, and lined up the two sides by the potentials at their atoms. The insulator's edges are medians over 6 cells of the glass alone, which PET-MAD quenched and r²SCAN relaxed. They are from PBE0 with 1/ε∞ of exact exchange, in one snapshot of PET-MAD's zero-point and 300 K vibrations. The channel's edges are HSE06's at r²SCAN's lattice, with the valence edge raised as spin–orbit coupling raises r²SCAN's. The code is our DFT code, but for the channel's lattice and spin–orbit shift and the glass's ε∞, which are VASP's.", "check_against_measurements": {"summary": "This method failed its check, against internal photoemission from one group on 12 channels and photoemission from seven groups on silicon. Between channels, a change in the insulator's conduction edge over the channel's valence edge was 0.68 eV off (root mean square), where 0.5 was allowed and predicting no change gives 0.70. A change of insulator was 0.69 eV off for electrons, against 0.64, and 0.87 for holes, against 0.92. Without silica, both were about twice as far off as predicting no change. Against internal photoemission, the conduction edges of insulators other than silica lay 0.5 eV too low on silicon, on average, and 0.5 eV too high on germanium. Barriers for holes were 0.7 eV too high on average, and Al₂O₃'s and HfO₂'s on silicon 0.9 to 2.3 eV too high. Nine of the alloy channels weren't compared, SiGe among them. The channel's gap, which the barrier for electrons subtracts, is unchecked, as are the density, the permittivity and the bonds.", "properties": {}}, "caveats": ["The potential feels no long-range field, and it sets where the ions near the interface end up, and so the interface's dipole. Melting eight pairs again in r²SCAN moved their mean barriers by up to 0.7 eV, and the standard errors leave that out.", "A stack has a gap if r²SCAN gives it over 0.3 eV at its one k-point. The others are averaged in, and the mean is unsound if they are the majority.", "By our own rule, a cell is partly crystallised if its cations' strongest Bragg peak is over half a perfect crystal's. Glassy ones have 0.15 to 0.4 of it, and some lie between.", "The hybrid's gaps of these glasses can miss those of real films by about 2 eV either way. Silica's is 9.9 eV against a measured 8.9 (Afanas'ev and Stesmans, 2000)."], "caution": "Some of these results are doubtful; see the notes after them.", "this_stack": {"electron_barrier_ev": 1.538, "hole_barrier_ev": 4.121, "r2scan_gap_at_one_k_point_ev": 0.03}, "mean_of_all_stacks": {"electron_barrier_ev": 1.907, "hole_barrier_ev": 3.753, "percent_with_a_gap": 80.0}, "partly_crystallised": false, "strongest_bragg_peak_of_the_cations": 0.261, "mean_atom_of_the_channel_faces": {"bonds_to_insulator_anions": 2.188, "bonds_to_insulator_cations": 0.0, "bonds_along_the_face": 0.0, "share_with_under_four_bonds": 0.062}, "largest_force_left_ev_angstrom": 0.402, "quench_ps": 14.1, "structure_from_learned_potential": {"lattice_angstrom": [[11.592, 0.0, 0.0], [0.0, 11.592, 0.0], [0.0, 0.0, 32.745]], "sites_fractional": [["Ge", 0.9685, 0.9715, 0.4507], ["Ge", 0.2641, 0.2962, 0.4515], ["Ge", 0.0147, 0.5134, 0.4415], ["Ge", 0.2187, 0.7197, 0.4439], ["Ge", 0.5408, 0.0326, 0.4484], ["Ge", 0.7385, 0.2447, 0.4612], ["Ge", 0.4881, 0.4739, 0.4402], ["Ge", 0.7742, 0.7486, 0.4581], ["Ge", 0.1311, 0.3823, 0.399], ["Sn", 0.3659, 0.126, 0.4079], ["Ge", 0.1158, 0.8733, 0.4041], ["Sn", 0.3803, 0.6298, 0.3971], ["Ge", 0.628, 0.3579, 0.3998], ["Sn", 0.8721, 0.1368, 0.4043], ["Ge", 0.6437, 0.8792, 0.4031], ["Sn", 0.8615, 0.6251, 0.3971], ["Ge", 0.0071, 0.2565, 0.3564], ["Ge", 0.2427, 0.9952, 0.3584], ["Ge", 0.001, 0.7545, 0.3549], ["Ge", 0.2493, 0.5, 0.3527], ["Ge", 0.4957, 0.2462, 0.3557], ["Ge", 0.7503, 0.0034, 0.355], ["Ge", 0.5124, 0.7663, 0.3556], ["Ge", 0.7364, 0.4885, 0.3537], ["Ge", 0.125, 0.125, 0.3112], ["Ge", 0.375, 0.375, 0.3112], ["Ge", 0.125, 0.625, 0.3112], ["Ge", 0.375, 0.875, 0.3112], ["Ge", 0.625, 0.125, 0.3112], ["Ge", 0.875, 0.375, 0.3112], ["Ge", 0.625, 0.625, 0.3112], ["Ge", 0.875, 0.875, 0.3112], ["Ge", 0.0041, 0.9959, 0.2684], ["Ge", 0.2459, 0.2541, 0.2684], ["Ge", 0.0041, 0.4959, 0.2684], ["Ge", 0.2459, 0.7541, 0.2684], ["Ge", 0.5041, 0.9959, 0.2684], ["Ge", 0.7459, 0.2541, 0.2684], ["Ge", 0.5041, 0.4959, 0.2684], ["Ge", 0.7459, 0.7541, 0.2684], ["Ge", 0.125, 0.375, 0.2227], ["Sn", 0.375, 0.125, 0.2227], ["Ge", 0.125, 0.875, 0.2227], ["Sn", 0.375, 0.625, 0.2227], ["Ge", 0.625, 0.375, 0.2227], ["Sn", 0.875, 0.125, 0.2227], ["Ge", 0.625, 0.875, 0.2227], ["Sn", 0.875, 0.625, 0.2227], ["Ge", 0.0041, 0.2541, 0.177], ["Ge", 0.2459, 0.9959, 0.177], ["Ge", 0.0041, 0.7541, 0.177], ["Ge", 0.2459, 0.4959, 0.177], ["Ge", 0.5041, 0.2541, 0.177], ["Ge", 0.7459, 0.9959, 0.177], ["Ge", 0.5041, 0.7541, 0.177], ["Ge", 0.7459, 0.4959, 0.177], ["Ge", 0.125, 0.125, 0.1342], ["Ge", 0.375, 0.375, 0.1342], ["Ge", 0.125, 0.625, 0.1342], ["Ge", 0.375, 0.875, 0.1342], ["Ge", 0.625, 0.125, 0.1342], ["Ge", 0.875, 0.375, 0.1342], ["Ge", 0.625, 0.625, 0.1342], ["Ge", 0.875, 0.875, 0.1342], ["Ge", 0.0087, 0.0001, 0.0889], ["Ge", 0.2446, 0.2588, 0.0891], ["Ge", 0.0072, 0.4921, 0.0906], ["Ge", 0.2528, 0.7562, 0.0874], ["Ge", 0.5033, 0.9935, 0.0938], ["Ge", 0.7478, 0.2566, 0.0915], ["Ge", 0.4962, 0.5019, 0.0906], ["Ge", 0.75, 0.7524, 0.0926], ["Ge", 0.1244, 0.38, 0.0392], ["Sn", 0.3849, 0.1293, 0.0478], ["Ge", 0.1476, 0.9002, 0.0416], ["Sn", 0.3583, 0.6067, 0.0376], ["Ge", 0.6296, 0.3864, 0.0486], ["Sn", 0.8789, 0.1338, 0.0438], ["Ge", 0.6167, 0.8653, 0.0507], ["Sn", 0.8946, 0.6387, 0.0473], ["Ge", 0.9963, 0.26, 0.9896], ["Ge", 0.2889, 0.022, 0.9853], ["Ge", 0.0399, 0.7617, 0.002], ["Ge", 0.17, 0.5332, 0.9833], ["Ge", 0.5476, 0.2318, 0.0055], ["Ge", 0.7263, 0.0014, 0.0093], ["Ge", 0.5256, 0.7262, 0.0], ["Ge", 0.7338, 0.5302, 0.0071], ["O", 0.1574, 0.9861, 0.5686], ["Ta", 0.0388, 0.8209, 0.6906], ["O", 0.5395, 0.5565, 0.4816], ["Ta", 0.337, 0.1687, 0.6955], ["O", 0.8483, 0.1254, 0.5875], ["O", 0.8397, 0.2648, 0.7996], ["O", 0.2714, 0.1519, 0.953], ["O", 0.8654, 0.5371, 0.6437], ["Ta", 0.2647, 0.7515, 0.8484], ["Ta", 0.8207, 0.4894, 0.5157], ["O", 0.9144, 0.9235, 0.6853], ["O", 0.6119, 0.1589, 0.4681], ["O", 0.4052, 0.9926, 0.947], ["O", 0.8204, 0.1828, 0.5042], ["O", 0.1335, 0.2571, 0.8766], ["Ta", 0.1947, 0.4293, 0.6566], ["O", 0.2797, 0.6316, 0.886], ["O", 0.806, 0.8273, 0.7544], ["O", 0.1189, 0.7935, 0.8769], ["O", 0.7205, 0.0269, 0.6617], ["O", 0.3162, 0.5505, 0.666], ["O", 0.1704, 0.6881, 0.9856], ["O", 0.1006, 0.7307, 0.5494], ["O", 0.8029, 0.4329, 0.8819], ["O", 0.67, 0.5092, 0.6814], ["O", 0.909, 0.9035, 0.5662], ["Ta", 0.8133, 0.8108, 0.9277], ["O", 0.1666, 0.644, 0.8138], ["O", 0.4959, 0.2571, 0.9551], ["Ta", 0.0175, 0.1801, 0.9039], ["O", 0.1922, 0.8929, 0.8162], ["O", 0.3485, 0.1143, 0.8668], ["Ta", 0.907, 0.4982, 0.9248], ["O", 0.4112, 0.686, 0.8171], ["O", 0.7965, 0.0631, 0.7389], ["O", 0.5704, 0.8061, 0.5606], ["Ta", 0.5253, 0.3115, 0.7773], ["O", 0.5609, 0.1551, 0.7985], ["O", 0.6124, 0.0896, 0.5876], ["O", 0.7487, 0.9224, 0.9643], ["O", 0.7945, 0.457, 0.9654], ["O", 0.0582, 0.3238, 0.5792], ["O", 0.8448, 0.649, 0.9178], ["O", 0.8757, 0.4439, 0.5678], ["O", 0.0385, 0.1334, 0.9608], ["O", 0.0523, 0.4013, 0.7833], ["Ta", 0.7183, 0.1458, 0.625], ["Ta", 0.7988, 0.625, 0.6873], ["O", 0.4299, 0.2518, 0.7319], ["O", 0.652, 0.3117, 0.7364], ["O", 0.0113, 0.0175, 0.7999], ["Ta", 0.621, 0.0676, 0.8419], ["O", 0.1952, 0.292, 0.4997], ["O", 0.2279, 0.4313, 0.846], ["O", 0.6246, 0.2546, 0.6556], ["O", 0.2901, 0.2101, 0.5675], ["Ta", 0.5108, 0.8858, 0.906], ["O", 0.3396, 0.9351, 0.7558], ["Ta", 0.8589, 0.0543, 0.5351], ["O", 0.7185, 0.98, 0.5281], ["O", 0.8642, 0.8689, 0.4686], ["O", 0.561, 0.9204, 0.8443], ["O", 0.0262, 0.533, 0.963], ["Ta", 0.1804, 0.0024, 0.7728], ["O", 0.3801, 0.39, 0.4652], ["O", 0.3888, 0.3048, 0.8102], ["O", 0.4153, 0.9823, 0.5781], ["Ta", 0.764, 0.9197, 0.7093], ["Ta", 0.0554, 0.8607, 0.5769], ["Ta", 0.1981, 0.3524, 0.5553], ["Ta", 0.5739, 0.6577, 0.5248], ["O", 0.9958, 0.0224, 0.5022], ["O", 0.474, 0.511, 0.8691], ["O", 0.6026, 0.9074, 0.7342], ["Ta", 0.7601, 0.3121, 0.8494], ["O", 0.1135, 0.6184, 0.4607], ["O", 0.9243, 0.581, 0.807], ["O", 0.5476, 0.0533, 0.9014], ["O", 0.9957, 0.1974, 0.7442], ["O", 0.7369, 0.7683, 0.6766], ["O", 0.649, 0.643, 0.9844], ["Ta", 0.0207, 0.8976, 0.851], ["O", 0.9571, 0.6878, 0.7003], ["O", 0.9581, 0.4459, 0.4863], ["O", 0.494, 0.9784, 0.498], ["O", 0.0568, 0.034, 0.882], ["O", 0.0621, 0.8339, 0.6324], ["O", 0.6448, 0.7633, 0.4871], ["Ta", 0.8163, 0.6962, 0.7924], ["Ta", 0.0708, 0.518, 0.8241], ["Ta", 0.0194, 0.351, 0.7276], ["O", 0.2767, 0.7463, 0.4948], ["O", 0.9484, 0.8086, 0.9632], ["O", 0.6363, 0.3846, 0.8183], ["Ta", 0.2604, 0.6593, 0.5427], ["O", 0.7732, 0.0485, 0.8218], ["O", 0.9236, 0.799, 0.8188], ["O", 0.0446, 0.3291, 0.6653], ["O", 0.0793, 0.5129, 0.6269], ["O", 0.7811, 0.6084, 0.7442], ["O", 0.4204, 0.6327, 0.5477], ["O", 0.8839, 0.2085, 0.8753], ["Ta", 0.2861, 0.0661, 0.59], ["O", 0.6393, 0.1166, 0.9912], ["O", 0.2769, 0.7282, 0.6001], ["O", 0.262, 0.475, 0.9447], ["O", 0.6554, 0.2109, 0.8728], ["O", 0.4367, 0.7913, 0.6784], ["O", 0.2035, 0.1427, 0.8033], ["O", 0.2829, 0.2912, 0.6659], ["O", 0.6834, 0.5656, 0.5477], ["O", 0.2708, 0.4137, 0.6018], ["O", 0.3734, 0.8416, 0.8783], ["Ta", 0.5647, 0.9603, 0.5487], ["O", 0.4925, 0.4854, 0.774], ["Ta", 0.7186, 0.3587, 0.688], ["O", 0.221, 0.1099, 0.7264], ["Ta", 0.9472, 0.41, 0.6189], ["O", 0.8874, 0.892, 0.8872], ["O", 0.4859, 0.7895, 0.9533], ["O", 0.6721, 0.6579, 0.8178], ["Ta", 0.4542, 0.914, 0.7169], ["O", 0.8254, 0.2994, 0.6413], ["O", 0.0215, 0.5009, 0.8776], ["O", 0.7259, 0.3822, 0.4886], ["O", 0.8342, 0.6378, 0.4932], ["O", 0.2757, 0.0715, 0.6452], ["Ta", 0.4097, 0.1549, 0.9216], ["Ta", 0.8836, 0.1162, 0.7822], ["O", 0.4579, 0.0482, 0.6881], ["Ta", 0.525, 0.5756, 0.8192], ["O", 0.0974, 0.9058, 0.7352], ["Ta", 0.3218, 0.4729, 0.8908], ["O", 0.9667, 0.3245, 0.9398], ["O", 0.8694, 0.4006, 0.7151], ["O", 0.6584, 0.8109, 0.9035], ["O", 0.1984, 0.7533, 0.6868], ["Ta", 0.3142, 0.7037, 0.6544], ["O", 0.2072, 0.5121, 0.5338], ["Ta", 0.2715, 0.2398, 0.8428], ["O", 0.155, 0.4443, 0.7143], ["O", 0.3602, 0.3086, 0.8949]]}, "structure_after_r2scan": {"lattice_angstrom": [[11.592, 0.0, 0.0], [0.0, 11.592, 0.0], [0.0, 0.0, 32.745]], "sites_fractional": [["Ge", 0.9759, 0.9656, 0.4503], ["Ge", 0.2651, 0.2894, 0.4472], ["Ge", 0.0339, 0.5109, 0.4456], ["Ge", 0.2284, 0.7182, 0.4418], ["Ge", 0.5384, 0.0257, 0.4465], ["Ge", 0.7381, 0.2332, 0.4564], ["Ge", 0.4896, 0.4613, 0.4346], ["Ge", 0.7765, 0.748, 0.4584], ["Ge", 0.1337, 0.3804, 0.3974], ["Sn", 0.3677, 0.1194, 0.406], ["Ge", 0.1157, 0.8651, 0.4037], ["Sn", 0.3871, 0.6278, 0.3964], ["Ge", 0.634, 0.351, 0.3977], ["Sn", 0.8801, 0.1289, 0.4038], ["Ge", 0.646, 0.8779, 0.4028], ["Sn", 0.8747, 0.6189, 0.4014], ["Ge", 0.0075, 0.2556, 0.3551], ["Ge", 0.2402, 0.9924, 0.3574], ["Ge", 0.9992, 0.7505, 0.3545], ["Ge", 0.2506, 0.5017, 0.3523], ["Ge", 0.4963, 0.2456, 0.3545], ["Ge", 0.7501, 0.002, 0.3545], ["Ge", 0.5146, 0.7684, 0.3547], ["Ge", 0.7396, 0.4914, 0.3547], ["Ge", 0.125, 0.125, 0.3112], ["Ge", 0.375, 0.375, 0.3112], ["Ge", 0.125, 0.625, 0.3112], ["Ge", 0.375, 0.875, 0.3112], ["Ge", 0.625, 0.125, 0.3112], ["Ge", 0.875, 0.375, 0.3112], ["Ge", 0.625, 0.625, 0.3112], ["Ge", 0.875, 0.875, 0.3112], ["Ge", 0.0041, 0.9959, 0.2684], ["Ge", 0.2459, 0.2541, 0.2684], ["Ge", 0.0041, 0.4959, 0.2684], ["Ge", 0.2459, 0.7541, 0.2684], ["Ge", 0.5041, 0.9959, 0.2684], ["Ge", 0.7459, 0.2541, 0.2684], ["Ge", 0.5041, 0.4959, 0.2684], ["Ge", 0.7459, 0.7541, 0.2684], ["Ge", 0.125, 0.375, 0.2227], ["Sn", 0.375, 0.125, 0.2227], ["Ge", 0.125, 0.875, 0.2227], ["Sn", 0.375, 0.625, 0.2227], ["Ge", 0.625, 0.375, 0.2227], ["Sn", 0.875, 0.125, 0.2227], ["Ge", 0.625, 0.875, 0.2227], ["Sn", 0.875, 0.625, 0.2227], ["Ge", 0.0041, 0.2541, 0.177], ["Ge", 0.2459, 0.9959, 0.177], ["Ge", 0.0041, 0.7541, 0.177], ["Ge", 0.2459, 0.4959, 0.177], ["Ge", 0.5041, 0.2541, 0.177], ["Ge", 0.7459, 0.9959, 0.177], ["Ge", 0.5041, 0.7541, 0.177], ["Ge", 0.7459, 0.4959, 0.177], ["Ge", 0.125, 0.125, 0.1342], ["Ge", 0.375, 0.375, 0.1342], ["Ge", 0.125, 0.625, 0.1342], ["Ge", 0.375, 0.875, 0.1342], ["Ge", 0.625, 0.125, 0.1342], ["Ge", 0.875, 0.375, 0.1342], ["Ge", 0.625, 0.625, 0.1342], ["Ge", 0.875, 0.875, 0.1342], ["Ge", 0.0098, 0.997, 0.0903], ["Ge", 0.2472, 0.2529, 0.0879], ["Ge", 0.0083, 0.4876, 0.091], ["Ge", 0.2571, 0.7483, 0.0886], ["Ge", 0.5004, 0.9937, 0.0922], ["Ge", 0.7506, 0.2523, 0.0912], ["Ge", 0.4988, 0.497, 0.0903], ["Ge", 0.7505, 0.7508, 0.0927], ["Ge", 0.1217, 0.3707, 0.0388], ["Sn", 0.369, 0.1112, 0.0426], ["Ge", 0.1458, 0.8886, 0.0461], ["Sn", 0.3595, 0.5984, 0.0373], ["Ge", 0.6272, 0.3754, 0.0479], ["Sn", 0.8761, 0.1214, 0.0432], ["Ge", 0.6144, 0.8594, 0.0504], ["Sn", 0.8908, 0.6296, 0.0476], ["Ge", 0.9981, 0.2424, 0.9899], ["Ge", 0.2802, 0.999, 0.9768], ["Ge", 0.0406, 0.7501, 0.005], ["Ge", 0.1761, 0.5183, 0.9851], ["Ge", 0.5404, 0.2175, 0.0068], ["Ge", 0.7239, 0.991, 0.009], ["Ge", 0.528, 0.7143, 0.0011], ["Ge", 0.7347, 0.5186, 0.0073], ["O", 0.1378, 0.9637, 0.5817], ["Ta", 0.0372, 0.7925, 0.6888], ["O", 0.5521, 0.5384, 0.4759], ["Ta", 0.3416, 0.1505, 0.6953], ["O", 0.8333, 0.0963, 0.5819], ["O", 0.8386, 0.2442, 0.7962], ["O", 0.2843, 0.1329, 0.9449], ["O", 0.8669, 0.5036, 0.6459], ["Ta", 0.2718, 0.7293, 0.8475], ["Ta", 0.8234, 0.4822, 0.5149], ["O", 0.9197, 0.9011, 0.6853], ["O", 0.6058, 0.1557, 0.4641], ["O", 0.4194, 0.9778, 0.9446], ["O", 0.8136, 0.1521, 0.4986], ["O", 0.1503, 0.2283, 0.8764], ["Ta", 0.1882, 0.4069, 0.6555], ["O", 0.2838, 0.611, 0.8854], ["O", 0.8066, 0.8033, 0.7539], ["O", 0.124, 0.7747, 0.8756], ["O", 0.7245, 0.0019, 0.6608], ["O", 0.2972, 0.5412, 0.6601], ["O", 0.1649, 0.6737, 0.986], ["O", 0.0975, 0.7192, 0.543], ["O", 0.8057, 0.4157, 0.8813], ["O", 0.6687, 0.4876, 0.6798], ["O", 0.8995, 0.8767, 0.5615], ["Ta", 0.8178, 0.7951, 0.9294], ["O", 0.1717, 0.62, 0.8134], ["O", 0.5028, 0.2477, 0.9543], ["Ta", 0.0289, 0.1637, 0.9039], ["O", 0.1985, 0.8665, 0.8142], ["O", 0.3823, 0.0992, 0.8622], ["Ta", 0.9102, 0.4809, 0.9253], ["O", 0.4149, 0.6619, 0.816], ["O", 0.7999, 0.0381, 0.7391], ["O", 0.5514, 0.7841, 0.5569], ["Ta", 0.5346, 0.2916, 0.7763], ["O", 0.5732, 0.1415, 0.8], ["O", 0.5995, 0.0593, 0.5891], ["O", 0.7527, 0.9136, 0.9636], ["O", 0.7969, 0.444, 0.9656], ["O", 0.0431, 0.2939, 0.5738], ["O", 0.8509, 0.6328, 0.9185], ["O", 0.8679, 0.4316, 0.5679], ["O", 0.0543, 0.1207, 0.961], ["O", 0.0581, 0.3747, 0.7824], ["Ta", 0.7135, 0.1176, 0.6226], ["Ta", 0.8008, 0.5989, 0.688], ["O", 0.4482, 0.2099, 0.7322], ["O", 0.6553, 0.2929, 0.7335], ["O", 0.0175, 0.9947, 0.7992], ["Ta", 0.6297, 0.0478, 0.8428], ["O", 0.1864, 0.293, 0.4939], ["O", 0.2313, 0.4088, 0.8458], ["O", 0.6239, 0.2334, 0.6525], ["O", 0.2729, 0.1801, 0.5536], ["Ta", 0.515, 0.8674, 0.9067], ["O", 0.341, 0.9016, 0.7524], ["Ta", 0.8501, 0.0243, 0.5291], ["O", 0.702, 0.9583, 0.5273], ["O", 0.8548, 0.88, 0.4717], ["O", 0.5653, 0.9036, 0.8431], ["O", 0.0339, 0.5112, 0.9605], ["Ta", 0.1852, 0.973, 0.7708], ["O", 0.3788, 0.3851, 0.461], ["O", 0.3893, 0.2867, 0.8049], ["O", 0.3975, 0.9623, 0.5754], ["Ta", 0.767, 0.8966, 0.7089], ["Ta", 0.0415, 0.8324, 0.5767], ["Ta", 0.1847, 0.3288, 0.5514], ["Ta", 0.5695, 0.6402, 0.5199], ["O", 0.0036, 0.0101, 0.5022], ["O", 0.4763, 0.4916, 0.8686], ["O", 0.6026, 0.885, 0.7286], ["Ta", 0.7698, 0.2932, 0.8489], ["O", 0.1433, 0.6066, 0.4664], ["O", 0.9317, 0.5586, 0.8038], ["O", 0.5682, 0.0324, 0.902], ["O", 0.0004, 0.173, 0.7431], ["O", 0.7448, 0.7436, 0.6759], ["O", 0.6519, 0.6327, 0.9843], ["Ta", 0.0232, 0.8777, 0.851], ["O", 0.9616, 0.659, 0.7022], ["O", 0.9705, 0.4484, 0.4903], ["O", 0.4861, 0.9718, 0.4957], ["O", 0.0569, 0.0138, 0.8824], ["O", 0.0271, 0.7766, 0.6292], ["O", 0.6412, 0.751, 0.4845], ["Ta", 0.8205, 0.6727, 0.7926], ["Ta", 0.0771, 0.4936, 0.8232], ["Ta", 0.0178, 0.3309, 0.7267], ["O", 0.2858, 0.7548, 0.4914], ["O", 0.9505, 0.7952, 0.9647], ["O", 0.6412, 0.3658, 0.8176], ["Ta", 0.2525, 0.6437, 0.5333], ["O", 0.7828, 0.0277, 0.8228], ["O", 0.9255, 0.7775, 0.819], ["O", 0.0482, 0.3015, 0.6633], ["O", 0.0746, 0.4845, 0.6216], ["O", 0.7786, 0.5846, 0.7442], ["O", 0.4113, 0.6076, 0.5372], ["O", 0.9021, 0.1983, 0.8706], ["Ta", 0.2735, 0.0536, 0.5865], ["O", 0.6382, 0.1078, 0.9912], ["O", 0.2773, 0.707, 0.5902], ["O", 0.264, 0.4551, 0.9444], ["O", 0.6666, 0.1953, 0.8734], ["O", 0.4413, 0.762, 0.6716], ["O", 0.2183, 0.11, 0.8031], ["O", 0.2888, 0.2958, 0.6811], ["O", 0.6789, 0.5528, 0.5451], ["O", 0.2573, 0.3582, 0.6034], ["O", 0.379, 0.8204, 0.8771], ["Ta", 0.5498, 0.9397, 0.5465], ["O", 0.4985, 0.4636, 0.7726], ["Ta", 0.7194, 0.3369, 0.6845], ["O", 0.2261, 0.0807, 0.7241], ["Ta", 0.9452, 0.3822, 0.6158], ["O", 0.8919, 0.871, 0.8874], ["O", 0.4857, 0.7713, 0.953], ["O", 0.6775, 0.6348, 0.8183], ["Ta", 0.4523, 0.8816, 0.7121], ["O", 0.8275, 0.2692, 0.6394], ["O", 0.0226, 0.4793, 0.8757], ["O", 0.7427, 0.3685, 0.4864], ["O", 0.8338, 0.6338, 0.4941], ["O", 0.2864, 0.1007, 0.6391], ["Ta", 0.4304, 0.1397, 0.9198], ["Ta", 0.8892, 0.096, 0.7815], ["O", 0.445, 0.0144, 0.6834], ["Ta", 0.5305, 0.5515, 0.8188], ["O", 0.1001, 0.873, 0.7346], ["Ta", 0.324, 0.4512, 0.8912], ["O", 0.965, 0.3028, 0.9391], ["O", 0.8678, 0.3751, 0.7143], ["O", 0.6627, 0.7941, 0.9043], ["O", 0.2037, 0.7673, 0.6744], ["Ta", 0.3127, 0.6908, 0.6451], ["O", 0.1999, 0.4919, 0.5386], ["Ta", 0.2865, 0.2145, 0.8407], ["O", 0.1293, 0.4455, 0.7107], ["O", 0.373, 0.2896, 0.8915]]}, "definitions": "The barrier for holes is the channel's valence edge less the insulator's, and that for electrons is the insulator's conduction edge less the channel's. By our own rule, the glass's valence edge passes over one filled level for every 20 anions, which in oxides usually puts it 0.2 to 0.7 eV under the highest, and with nitrogen can put it further. Its conduction edge passes over up to as many empty levels that are spread over fewer than ten atoms.", "notes_on_the_results": {"caveats": ["The channel has next to no gap in this calculation, and any that the real one has would lower the barrier for electrons."]}, "run_times": ["r²SCAN and HSE06 on the channel's crystal in our DFT code (8 atoms): 55 s on 16 vCPUs (Intel Xeon).", "melt, quench and vibrations of the glass with PET-MAD, 6 runs (98 atoms): 900 to 1,981 s each on 4 vCPUs (AMD EPYC, Intel Xeon).", "r²SCAN relaxation of the glass in our DFT code, 6 runs (98 atoms): 135 to 507 s each on 16 vCPUs (AMD EPYC, Intel Xeon).", "levels of the glass in our DFT code, once with HSE06 and twice with dielectric-dependent PBE0, 6 runs (98 atoms): 205 to 414 s each on 16 vCPUs (AMD EPYC).", "melt and quench of the insulator on the channel with PET-MAD, 10 runs (230 atoms): 787 to 1,562 s each on 16 vCPUs (AMD EPYC, Intel Xeon).", "r²SCAN relaxation of the stack in our DFT code, 10 runs (230 atoms): 326 to 1,009 s each on 16 vCPUs (AMD EPYC, Intel Xeon)."]}